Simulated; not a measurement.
{"formula": "Ni4Zn8In", "space_group": "I4/mmm", "property": "plasma frequency and Fermi velocity", "method": {"name": "r²SCAN", "program": "The DFT code and BoltzTraP2 26.3.1", "known_error": "In our tests on 28 metals, its plasma frequencies missed the measured ones by 13% in the median and were mostly too high, most of all in the magnets Fe and FeSn, at 1.7 and 2.6 times the measured."}, "notes": ["BoltzTraP2 interpolated the bands from 1881 irreducible k-points. The sums over the Fermi surface are at 300 K, without spin–orbit coupling. The plasma frequency is Drude's, unscreened. All electrons are taken to have one mean free path λ, which isn't calculated. Correlations that make electrons heavier are left out."], "values": {"plasma_frequency_eV": 6.31, "rms_fermi_velocity_1e5_m_per_s": 7.24, "resistivity_times_mean_free_path_1e-16_ohm_m2": 9.27, "lowest_plasma_frequency_eV": 4.68, "highest_plasma_frequency_eV": 6.99, "resistivity_times_mean_free_path_along_best_axis_1e-16_ohm_m2": 7.6, "resistivity_times_mean_free_path_along_worst_axis_1e-16_ohm_m2": 16.5}, "structure": {"cell": {"a": 8.367, "c": 5.033}, "sites": [["Ni", "8f", 0.25, 0.25, 0.25], ["Zn", "8i", 0.3332, 0, 0], ["Zn", "8j", 0.2733, 0.5, 0], ["In", "2a", 0, 0, 0]], "relaxed_in": "r²SCAN", "starting_structure": "a calculated one from the Alexandria database"}, "ground_state": {"method": "r²SCAN", "program": "dft", "energy_above_hull_meV_per_atom": 63, "magnetic_order": "none"}, "notes_on_the_results": {"notes": ["The plasma frequency is 6.99 eV in the ab plane and 4.68 along c, with a root mean square of 6.31. On their own k-mesh, these sums have 0.39 states per eV and atom at the Fermi level.", "The resistivity times λ is 7.60 × 10⁻¹⁶ Ω m² in the ab plane and 16.5 along c, with a harmonic mean of 9.27."]}, "run_times": {"this_property": ["r²SCAN single point with band energies (13 atoms, 256 k-points, bands at 51 k-points): 17 s on 4 vCPUs (AMD EPYC).", "r²SCAN single point with band energies, 9 runs (13 atoms, 256 k-points): from 10 s (bands at 120 k-points) to 92 s (bands at 941 k-points) on 16 vCPUs, summing to 5.7 min.", "BoltzTraP2, band interpolation and Boltzmann transport, 5 runs (13 atoms, 6 bands): from 12 s (51 irreducible k-points) to 49 s (1,881 irreducible k-points) on 4 vCPUs (AMD EPYC), summing to 1.7 min.", "Together these used 99 vCPU-minutes."]}}